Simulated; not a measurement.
{"formula": "Ag3AsS4", "space_group": "P-43n", "property": "phonon spectrum", "method": {"name": "harmonic phonons by finite displacements in r²SCAN", "program": "Our DFT code for the forces and phonopy 4.13 for the interpolation, with our own scripts for the force constants and sums", "known_error": "In our tests of r²SCAN, 11 of 136 crystals with a measured structure had an imaginary mode, and in 7 crystals whose lowest mode was at 20i to 73i cm⁻¹, VASP's lay within 9 cm⁻¹ of it."}, "notes": ["The force constants are from frozen waves at 4 distinct wavevectors, on a superlattice that is at least 14 Å across.", "The LO–TO splitting is from Born charges and ε∞ found by perturbation theory in our DFT code with r²SCAN.", "The optical frequencies at Γ are without the shift of the longitudinal modes.", "The zone's boundary is listed only where a wave doubles the cell.", "The dispersion's lines are in the reciprocal axes of the conventional cell, and run from Γ up to the wave that doubles the primitive cell. A point with * is interpolated, which is least sure for the lowest branches, and can make a real mode imaginary. At ζ = 0 the longitudinal modes have their shift for that direction. A mode with * that lies below the lowest calculated one may be the interpolation's own error.", "A negative frequency is an imaginary one.", "The remaining notes are on the crystal's structure and ground state.", "r²SCAN puts Cu's and Ag's filled d levels too high, so such a compound's gap is typically 0.6 to 1.1 eV too narrow, and can close."], "caution": "Some of these results are doubtful; see the notes after them.", "values": {"has_imaginary_modes": true, "most_imaginary_frequency_cm-1": -15, "most_imaginary_at": "Γ", "highest_frequency_cm-1": 401, "optical_frequencies_at_gamma_cm-1": [-15, -15, 25, 36, 36, 36, 39, 39, 39, 65, 65, 65, 66, 66, 66, 85, 85, 85, 136, 136, 136, 146, 146, 146, 185, 185, 185, 190, 190, 220, 220, 222, 222, 222, 227, 227, 227, 357, 359, 385, 385, 385, 398, 398, 398], "highest_longitudinal_frequency_at_gamma_cm-1": 401, "frequencies_at_zone_boundary_cm-1": {"M": [-10, 22, 22, 22, 23, 31, 31, 31, 33, 34, 49, 49, 51, 56, 56, 72, 73, 76, 84, 84, 100, 130, 130, 136, 137, 167, 173, 174, 174, 181, 205, 205, 207, 216, 216, 218, 222, 222, 223, 226, 363, 363, 379, 388, 391, 391, 394, 398], "X": [-8, -8, 25, 25, 25, 25, 29, 29, 34, 34, 45, 45, 61, 61, 70, 70, 77, 77, 109, 109, 113, 113, 129, 129, 139, 139, 159, 159, 179, 179, 208, 208, 217, 217, 219, 219, 224, 224, 229, 229, 361, 361, 387, 387, 393, 393, 397, 397], "R": [23, 23, 23, 23, 23, 23, 47, 47, 47, 47, 47, 47, 50, 50, 50, 50, 96, 96, 99, 99, 99, 99, 99, 99, 172, 172, 172, 172, 172, 172, 216, 216, 216, 216, 218, 218, 218, 218, 218, 218, 364, 364, 389, 389, 389, 389, 389, 389]}, "dispersion_cm-1": {"(ζ, 0, 0)": {"ζ = 0": [-15, -15, 0, 0, 0, 25, 36, 36, 39, 39, 39, 39, 65, 65, 65, 66, 66, 66, 85, 85, 96, 137, 137, 137, 146, 146, 146, 185, 185, 185, 190, 190, 220, 220, 221, 221, 227, 227, 227, 234, 357, 359, 385, 385, 398, 398, 398, 401], "ζ = 1/12*": [-16, -15, 7, 7, 15, 24, 36, 36, 39, 39, 40, 41, 59, 59, 65, 67, 70, 70, 88, 88, 96, 136, 136, 136, 145, 146, 146, 180, 185, 185, 192, 194, 219, 220, 221, 221, 227, 227, 227, 234, 357, 359, 385, 385, 398, 398, 398, 401], "ζ = 1/4*": [-13, -11, 19, 19, 20, 30, 31, 31, 37, 37, 49, 49, 49, 50, 65, 68, 74, 74, 99, 102, 102, 128, 134, 134, 135, 150, 150, 164, 183, 183, 200, 203, 218, 219, 220, 220, 226, 226, 227, 233, 359, 360, 386, 386, 396, 396, 398, 400], "ζ = 1/2": [-8, -8, 25, 25, 25, 25, 29, 29, 34, 34, 45, 45, 61, 61, 70, 70, 77, 77, 109, 109, 113, 113, 129, 129, 139, 139, 159, 159, 179, 179, 208, 208, 217, 217, 219, 219, 224, 224, 229, 229, 361, 361, 387, 387, 393, 393, 397, 397]}, "(ζ, ζ, 0)": {"ζ = 0": [-15, -15, 0, 0, 0, 25, 36, 36, 39, 39, 39, 39, 65, 65, 65, 66, 66, 66, 85, 85, 96, 137, 137, 137, 146, 146, 146, 185, 185, 185, 190, 190, 220, 220, 221, 221, 227, 227, 227, 234, 357, 359, 385, 385, 398, 398, 398, 401], "ζ = 1/8*": [-16, -14, 11, 14, 21, 28, 35, 35, 39, 40, 41, 44, 52, 54, 62, 65, 73, 74, 90, 96, 103, 131, 135, 137, 140, 146, 148, 174, 181, 184, 197, 199, 218, 219, 221, 223, 226, 226, 227, 232, 358, 360, 385, 386, 397, 397, 398, 401], "ζ = 1/4*": [-13, -4, 15, 19, 24, 28, 32, 36, 37, 39, 44, 45, 51, 54, 64, 67, 76, 76, 89, 114, 116, 117, 127, 133, 136, 153, 154, 167, 177, 181, 205, 206, 216, 217, 219, 222, 223, 226, 227, 228, 360, 361, 383, 387, 392, 395, 397, 400], "ζ = 1/2": [-10, 22, 22, 22, 23, 31, 31, 31, 33, 34, 49, 49, 51, 56, 56, 72, 73, 76, 84, 84, 100, 130, 130, 136, 137, 167, 173, 174, 174, 181, 205, 205, 207, 216, 216, 218, 222, 222, 223, 226, 363, 363, 379, 388, 391, 391, 394, 398]}, "(ζ, ζ, ζ)": {"ζ = 0": [-15, -15, 0, 0, 0, 25, 36, 36, 39, 39, 39, 39, 65, 65, 65, 66, 66, 66, 85, 85, 96, 137, 137, 137, 146, 146, 146, 185, 185, 185, 190, 190, 220, 220, 221, 221, 227, 227, 227, 234, 357, 359, 385, 385, 398, 398, 398, 401], "ζ = 1/24*": [-15, -15, 5, 5, 14, 24, 36, 36, 40, 40, 40, 40, 60, 60, 65, 65, 70, 70, 87, 87, 97, 136, 136, 138, 145, 146, 146, 182, 182, 185, 192, 192, 219, 219, 222, 222, 227, 227, 227, 234, 357, 359, 385, 385, 398, 398, 398, 401], "ζ = 1/4*": [-4, -4, 16, 22, 22, 30, 31, 31, 40, 40, 46, 46, 46, 48, 70, 72, 72, 74, 97, 97, 118, 124, 124, 127, 143, 156, 156, 172, 172, 182, 209, 209, 215, 215, 221, 221, 221, 225, 225, 225, 361, 362, 385, 385, 389, 395, 395, 399], "ζ = 1/2": [23, 23, 23, 23, 23, 23, 47, 47, 47, 47, 47, 47, 50, 50, 50, 50, 96, 96, 99, 99, 99, 99, 99, 99, 172, 172, 172, 172, 172, 172, 216, 216, 216, 216, 218, 218, 218, 218, 218, 218, 364, 364, 389, 389, 389, 389, 389, 389]}}, "density_of_states": {"bin_width_cm-1": 25, "percent_of_modes": [7, 16, 9, 6, 6, 7, 6, 4, 17, 4, 0, 0, 0, 0, 4, 12, 0], "percent_imaginary": 2.2}, "mean_frequency_cm-1": null, "zero_point_energy_meV_per_atom": null, "vibrational_entropy_J_per_K_mol_atoms": null, "isochoric_heat_capacity_J_per_K_mol_atoms": null}, "structure": {"cell": {"a": 7.022}, "sites": [["Ag", "6c", 0.25, 0.5, 0], ["As", "2a", 0, 0, 0], ["S", "8e", 0.18, 0.18, 0.18]], "relaxed_in": "r²SCAN", "starting_structure": "a calculated one from the Open Quantum Materials Database"}, "ground_state": {"method": "r²SCAN", "program": "our DFT code", "energy_above_hull_meV_per_atom": 34, "magnetic_order": "none"}, "notes_on_the_results": {"notes": ["There are imaginary modes at 3 of the 4 wavevectors that were calculated. The lowest calculated mode is 15i cm⁻¹ at Γ. It has 100% of its kinetic energy on Ag. Ag moves furthest. So the crystal would probably distort at 0 K, unless zero-point motion prevents it. Heat can make such a structure stable, which harmonic phonons can't show.", "The sums over the modes don't count as values, since they need every mode to be real. With every imaginary mode, which is 2.2% of all, taken as a real one of the same size, the sums over the zone give a mean frequency of 159 cm⁻¹, a zero-point energy of 29.6 meV per atom, and at 298 K an entropy of 42.4 and a heat capacity of 23.2 J/(K·mol of atoms). The lowest gap in the spectrum runs from 234 to 357 cm⁻¹.", "The remaining notes are on the crystal's structure and ground state.", "The crystal lies 34 meV per atom above another structure of this formula, a measured one (COD 1509825) in space group Pmn2_1."]}, "run_times": {"this_property": ["Our DFT code, r²SCAN single point (16 atoms, 6×6×6 k-mesh): 39 s on 4 vCPUs (AMD EPYC).", "Our DFT code, r²SCAN single point, 22 runs: from 30 s (16 atoms, 6×6×6 k-mesh) to 96 s (32 atoms, 108 k-points) on 16 vCPUs (AMD EPYC), summing to 27 min.", "Our DFT code, r²SCAN DFPT permittivity and Born charges with their ground state (16 atoms, 108 k-points, further k-points of its own for the field's response): 25 s on 16 vCPUs (AMD EPYC).", "phonopy, phonon spectrum and thermal properties from given force constants (16 atoms): 3 s on 4 vCPUs (AMD EPYC).", "phonopy, phonon density of states from given force constants (16 atoms): 2 s on 4 vCPUs (AMD EPYC).", "phonopy, phonon dispersion from given force constants (16 atoms): 2 s on 4 vCPUs (AMD EPYC).", "Together these used 7.3 vCPU-hours."]}}